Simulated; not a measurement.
{"formula": "Mn3CrSe6", "space_group": "R-3", "property": "Bader charges", "method": {"name": "r²SCAN, with Bader's analysis of the density", "program": "our DFT code", "known_error": "In our tests on over 100 crystals, our DFT code's and VASP's mean charges of an element differed by 0.01 e in the median, and by about 0.3 e at most, in perchlorates, where our DFT code's match a calculation with all the electrons."}, "notes": ["A Bader charge is not an oxidation state: in a salt it's usually smaller, and in an alloy it also counts how the atoms share the space.", "Our own script averages the atoms' charges, and gives any maximum of the density on a bond between two like atoms of a non-metal or metalloid to those atoms.", "Electrons between the atoms, as in an electride, count as an atom's unless the density has a maximum there.", "The remaining notes are on the crystal's structure and ground state.", "Without a U, r²SCAN can turn an insulating sulfide or selenide with moments into a metal, as r²SCAN did GaV₄S₈ in our tests, though most such metals had no gap in HSE06 either.", "r²SCAN can give a metal moments that are too large, or that the real one lacks, and can choose the wrong order."], "caution": "The crystal's structure or ground state is in some doubt; see the notes after the results.", "values": {"mean_charges_e": {"Mn": 1.19, "Cr": 1.2, "Se": -0.8}, "mean_basin_volumes_Å3": {"Mn": 11.1, "Cr": 11.0, "Se": 27.7}}, "structure": {"cell": {"a": 6.409, "c": 17.777}, "sites": [["Mn", "3a", 0, 0, 0], ["Mn", "6c", 0, 0, 0.325], ["Cr", "3b", 0, 0, 0.5], ["Se", "18f", 0.004, 0.3238, 0.5855]], "relaxed_in": "r²SCAN", "starting_structure": "a calculated one from the Alexandria database"}, "ground_state": {"method": "r²SCAN", "program": "our DFT code", "energy_above_hull_meV_per_atom": 42, "magnetic_order": "ferromagnetic"}, "notes_on_the_results": {"notes": ["The remaining notes are on the crystal's structure and ground state.", "The Mn ions lie on a symmetry axis and, by a rough count from the net moment, may have their d level partly filled, and no run started from a Jahn–Teller distortion that alternates from ion to ion. So r²SCAN could have missed a gap that needs such a distortion, or an order of the orbitals or charges."]}, "run_times": {"this_property": ["Our DFT code, r²SCAN single point with Bader charges (10 atoms, 448 k-points, spin-polarised): 41 s on 16 vCPUs (AMD EPYC)."]}}